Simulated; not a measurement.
{"molecule": "IrF", "what": "How iridium monofluoride ionises, takes up an electron and breaks into ions, in the gas", "formula": "FIr", "about": "Each species is calculated as one molecule in vacuum, in its lowest form found. Molecules are chosen to fill series, and some have never been made.", "series": ["The ions of MF, in the gas", "The ions of IrX, in the gas", "The ions of IrOₙF, in the gas", "The ions of IrHₙF, in the gas", "The ions of IrFₙ, in the gas", "The ions of IrFClₙ, in the gas", "The ions of IrF(CO)ₙ, in the gas", "Ions by the loss of F from MF, in the gas", "Ions by the loss of X from IrX, in the gas", "Ions by the loss of F from IrOₙF, in the gas", "Ions by the loss of F from IrHₙF, in the gas", "Ions by the loss of F from IrFₙ, in the gas", "Ions by the loss of F from IrFClₙ, in the gas", "Ions by the loss of F from IrF(CO)ₙ, in the gas"], "method": {"program": "PySCF 2.15.1, with density fitting. Our own code converges most of its orbitals, by direct minimisation, moves the atoms, and does some of its sums in a faster order.", "structures": "Relaxed in ωB97X-D3(BJ) and def2-TZVP (def2-SVP on C and H past 12 atoms), with core potentials beyond Kr, and with diffuse s and p functions for an anion. Differences of its forces gave the harmonic vibrations. Hirshfeld's charges and spins rest on spherical, spin-restricted Hartree–Fock atoms in their ground configurations, with fractional fillings.", "search": "A neutral's shapes, conformers and spins were searched with the learned potential OrbMol-v2, and then with DFT. Each ion was relaxed in its likely spins, first in def2-SVP, from the neutral's structure, from forms that the potential proposed and, with up to 8 atoms, from stretched and bent ones. It's the lowest form that any start reached, even if its bonds changed. Other isomers weren't searched for, and may lie lower.", "energies": "Differences of single points on those structures, with all electrons and scalar relativity (X2C), in x2c-TZVPPall with diffuse s, p and d functions (on H, x2c-TZVPall with a diffuse s). Each electronic state is the lowest found in ωB97X-D3(BJ), and the other methods start from it. Open shells are unrestricted, and so is a singlet where that was found to lower it. The main method is ωB97M-V, whose VV10 term is added after convergence, and B2GP-PLYP is a double hybrid. Each species has the spin that is lowest in ωB97M-V, unless all three other functionals put another lower. PBE0, and r²SCAN more so, tend to spread a hole or an extra electron too widely, which makes such ions too stable. An anion counts only if it holds its electron, in ωB97M-V and at its own structure, since the energy of one that doesn't depends on the basis.", "CCSD(T)": "On BHandHLYP's determinant of the same state, in x2c-QZVPPall with diffuse s to f functions (on H, x2c-TZVPPall with diffuse s and p). The empty orbitals are cut to the natural ones with fillings over about 10⁻⁴, and MP2 adds the rest. The valence is correlated, with the outer core of groups 1 to 12 and the filled d shell of groups 13 and 14. It isn't extrapolated to a complete basis.", "shared_terms": "Every method's value includes the same spin–orbit shift, from two-component X2C with Boettger's screening, in a split-valence basis, with 30% exact and 70% non-collinear Slater exchange, whose spin part is scaled where a transition metal's spin would otherwise change. In tests that scaling itself lowered a state by up to 0.14 eV (2% of an ionisation energy), and which states had it isn't recorded. The shift can also miss much of a degenerate level's lowering, which matters most in small radicals of heavy metals. Adiabatic values and thresholds are for 0 K, with the same unscaled zero-point energies. Vertical ones have none. An affinity is positive where the anion lies below the neutral.", "neutrals_whose_search_was_refined_in_PBE0-D3(BJ)_in_dft": ["IrF"]}, "checks_against_measurements": ["On 24 measured vertical ionisation energies of transition metals' compounds (d⁰ and d¹⁰ halides and oxides, metallocenes and two carbonyls), ωB97M-V is off by a mean of 0.22 eV (2.3%), which passes the limit of 5% that was set beforehand, as do its trends. It had no case like this one, so this counts as unchecked.", "On 23 measured adiabatic ionisation energies of transition metals' compounds (small oxides, carbonyls, Cp compounds and three monofluorides), ωB97M-V is off by a mean of 0.22 eV (2.9%), which passes the limit of 5% that was set beforehand, as do its trends. It had no case like this one, so this counts as unchecked.", "On 36 measured adiabatic electron affinities of transition metals' compounds (mostly oxides and carbonyls, with only two halides), ωB97M-V is off by a mean of 0.20 eV (9.8%), which passes the limit of 12% that was set beforehand, as do its trends. It had no case like this one, so this counts as unchecked.", "On 14 measured vertical detachment energies (two thirds of them of metal halides' closed-shell anions), ωB97M-V is off by a mean of 0.13 eV (2.7%), but that is too few to judge. It gave no value for 1 more. Its mean signed error is -2.0%, and its largest is 0.22 eV. Its differences between related molecules are 17% off, and 5 of the 5 that are clearly not zero have the right sign. The other methods' mean errors are PBE0-D3(BJ) 11.1% on 14, r²SCAN-D4 15.0% on 14, B2GP-PLYP-D3(BJ) 5.4% on 14, CCSD(T) 1.2% on 14.", "On 16 measured thresholds of dissociative ionisation (of halomethanes, three hydrides and three carbonyls), ωB97M-V is off by a mean of 0.25 eV (2.1%), which passes the limit of 3% that was set beforehand, as do its trends. It had no case like this one, so this counts as unchecked.", "Vertical affinities and the other thresholds have no check of their own."], "check_of_the_search": "120 of these molecules, of up to 25 atoms, were drawn at random and calculated again from other starts, with twice the search. Of 63 main-group ones, 59 kept their ionisation energies and adiabatic affinity within 0.05 eV (about 0.5% of an ionisation energy), and in 1 a value changed by over 0.2 eV or only one search found the ion. Of 57 with a transition metal, 54 kept their ionisation energies and adiabatic affinity within 0.05 eV (about 0.5% of an ionisation energy), and in none a value changed by over 0.2 eV or only one search found the ion.", "check_in_a_second_code": "Psi4 1.11 repeated ωB97M-V's single points for 56 small molecules drawn at random, from its own first guess and with no search for the electronic state. Of 99 adiabatic ionisation energies and affinities, 88 agree within 0.02 eV (about 0.2% of an ionisation energy, or 1% of an affinity), and 9 differ by over 0.1 eV. In 8 of those Psi4's total energies are the higher, as they would be if it stopped in a higher state. The median difference is 0.3 meV. ", "doubts": ["Some of these results are doubtful; see the notes after them."], "ionisation": {"vertical_ionisation_energy": {"eV": {"ωB97M-V": 9.39, "PBE0-D3(BJ)": 9.39, "r²SCAN-D4": 9.54, "B2GP-PLYP-D3(BJ)": 9.47, "CCSD(T)": 9.4}, "agreement": "They agree on its sign, and span 0.15 eV (2% of ωB97M-V's).", "of_which_eV": {"spin–orbit": 0.11}}, "adiabatic_ionisation_energy": {"eV": {"ωB97M-V": 9.34, "PBE0-D3(BJ)": 9.34, "r²SCAN-D4": 9.49, "B2GP-PLYP-D3(BJ)": 9.43, "CCSD(T)": 9.38}, "agreement": "They agree on its sign, and span 0.15 eV (2% of ωB97M-V's).", "of_which_eV": {"zero-point": 0.01, "spin–orbit": 0.12}}, "the_ion's_relaxation_from_the_neutral's_structure_in_ωB97M-V_eV": -0.05, "the_orbital_that_is_emptied_in_ωB97M-V": {"percent_on": {"Ir 6s": 54, "Ir 5d": 43}, "rms_radius_Å": 1.4, "without_that_electron_it_is_a": "quartet"}}, "attachment": {"vertical_electron_affinity": {"eV": {"ωB97M-V": 1.42, "PBE0-D3(BJ)": 1.58, "r²SCAN-D4": 1.62, "B2GP-PLYP-D3(BJ)": 1.58, "CCSD(T)": 1.75}, "agreement": "They agree on its sign, and span 0.33 eV (23% of ωB97M-V's).", "of_which_eV": {"spin–orbit": -0.44}}, "adiabatic_electron_affinity": {"eV": {"ωB97M-V": 1.61, "PBE0-D3(BJ)": 1.73, "r²SCAN-D4": 1.78, "B2GP-PLYP-D3(BJ)": 1.75, "CCSD(T)": 1.91}, "agreement": "They agree on its sign, and span 0.30 eV (19% of ωB97M-V's).", "of_which_eV": {"zero-point": 0.01, "spin–orbit": -0.4}}, "anion's_vertical_detachment_energy": {"eV": {"ωB97M-V": 1.85, "PBE0-D3(BJ)": 2.02, "r²SCAN-D4": 2.12, "B2GP-PLYP-D3(BJ)": 2.04, "CCSD(T)": 2.14}, "agreement": "They agree on its sign, and span 0.29 eV (16% of ωB97M-V's).", "of_which_eV": {"spin–orbit": -0.38}}, "the_ion's_relaxation_from_the_neutral's_structure_in_ωB97M-V_eV": -0.13, "the_extra_electron's_orbital_in_the_relaxed_anion_in_ωB97M-V": {"percent_on": {"Ir 6s": 55, "Ir 5d": 16, "F 2p": 12, "beyond the free atoms' filled and partly filled shells": 15}, "rms_radius_Å": 1.8, "without_that_electron_it_is_a": "triplet"}}, "breaking": {"a_threshold_is": "The least energy that an electron has to bring, for two parts at rest in their lowest forms. An ion can appear later than that, since no barrier or rate of breaking is calculated, and attachment happens only at the molecule's resonances, which aren't calculated either. A negative threshold means that the step gives out energy. To break a bond into neutrals or an ion pair, an electron usually has to excite the molecule first, which can take several eV more than the energy given. Only the breaks that are listed were calculated, and another, such as one within a ligand or the loss of H2 or HX, may need less.", "breaks": [{"parts": [{"species": "Ir", "name": "iridium atom", "spins": {"Ir": "quartet", "Ir⁺": "quintet", "Ir⁻": "triplet"}, "in_ωB97M-V_eV": {"adiabatic ionisation energy": 8.86, "adiabatic electron affinity": 1.39}}, {"species": "F", "name": "fluorine atom", "spins": {"F": "doublet", "F⁺": "triplet", "F⁻": "singlet"}, "in_ωB97M-V_eV": {"adiabatic ionisation energy": 17.43, "adiabatic electron affinity": 3.34}}], "thresholds": [{"bond dissociation energy at 0 K": "IrF → Ir + F", "eV": {"ωB97M-V": 4.17, "PBE0-D3(BJ)": 3.94, "r²SCAN-D4": 4.32, "B2GP-PLYP-D3(BJ)": 3.99, "CCSD(T)": 4.02}, "agreement": "They agree on its sign, and span 0.38 eV (9% of ωB97M-V's).", "of_which_eV": {"zero-point": -0.04, "spin–orbit": 0.18}}, {"dissociative ionisation": "e⁻ + IrF → Ir⁺ + F + 2 e⁻", "eV": {"ωB97M-V": 13.04, "PBE0-D3(BJ)": 12.8, "r²SCAN-D4": 13.16, "B2GP-PLYP-D3(BJ)": 12.8, "CCSD(T)": 12.69}, "agreement": "They agree on its sign, and span 0.47 eV (4% of ωB97M-V's).", "of_which_eV": {"zero-point": -0.04, "spin–orbit": 0.23}, "dissociation_energy_of_IrF⁺_into_these_in_ωB97M-V_eV": 3.7}, {"dissociative ionisation": "e⁻ + IrF → Ir + F⁺ + 2 e⁻", "eV": {"ωB97M-V": 21.6, "PBE0-D3(BJ)": 21.37, "r²SCAN-D4": 21.84, "B2GP-PLYP-D3(BJ)": 21.36, "CCSD(T)": 21.35}, "agreement": "They agree on its sign, and span 0.49 eV (2% of ωB97M-V's).", "of_which_eV": {"zero-point": -0.04, "spin–orbit": 0.18}, "dissociation_energy_of_IrF⁺_into_these_in_ωB97M-V_eV": 12.26}, {"dissociative attachment": "e⁻ + IrF → Ir⁻ + F", "eV": {"ωB97M-V": 2.78, "PBE0-D3(BJ)": 2.53, "r²SCAN-D4": 2.73, "B2GP-PLYP-D3(BJ)": 2.49, "CCSD(T)": 2.37}, "agreement": "They agree on its sign, and span 0.41 eV (15% of ωB97M-V's).", "of_which_eV": {"zero-point": -0.04, "spin–orbit": 0.4}, "dissociation_energy_of_IrF⁻_into_these_in_ωB97M-V_eV": 4.39}, {"dissociative attachment": "e⁻ + IrF → Ir + F⁻", "eV": {"ωB97M-V": 0.84, "PBE0-D3(BJ)": 0.72, "r²SCAN-D4": 1.03, "B2GP-PLYP-D3(BJ)": 0.64, "CCSD(T)": 0.68}, "agreement": "They agree on its sign, and span 0.39 eV (46% of ωB97M-V's).", "of_which_eV": {"zero-point": -0.04, "spin–orbit": 0.18}, "dissociation_energy_of_IrF⁻_into_these_in_ωB97M-V_eV": 2.45}, {"ion pair": "e⁻ + IrF → Ir⁺ + F⁻ + e⁻", "eV": {"ωB97M-V": 9.7, "PBE0-D3(BJ)": 9.58, "r²SCAN-D4": 9.87, "B2GP-PLYP-D3(BJ)": 9.45, "CCSD(T)": 9.35}, "agreement": "They agree on its sign, and span 0.52 eV (5% of ωB97M-V's).", "of_which_eV": {"zero-point": -0.04, "spin–orbit": 0.24}}]}], "notes": ["In ωB97M-V the lowest dissociative ionisation here is e⁻ + IrF → Ir⁺ + F + 2 e⁻, at 13.04 eV. It's the lowest in the other methods too.", "In ωB97M-V the lowest dissociative attachment here is e⁻ + IrF → Ir + F⁻, at 0.84 eV. It's the lowest in the other methods too."]}, "structures": [{"species": "IrF", "spin": "triplet", "⟨S²⟩_in_ωB97M-V": 2.02, "spins_relaxed": ["singlet", "triplet"], "electronic_energies_of_other_low_spins_over_this_one_eV": {"singlet": {"ωB97M-V": 0.34, "PBE0-D3(BJ)": 0.31, "r²SCAN-D4": 0.35, "B2GP-PLYP-D3(BJ)": 0.39, "note": "This is a mixture of spins (⟨S²⟩ is 0.99 in ωB97M-V), so the pure singlet's gap may differ much. It's probably about twice as large."}}, "in_ωB97X-D3(BJ)": {"parts": [{"part": "Ir", "count": 1, "Hirshfeld_charge_e": 0.23, "Hirshfeld_spin": 1.89}, {"part": "F", "count": 1, "distances_Å": {"Ir–F": 1.865}, "Hirshfeld_charge_e": -0.23, "Hirshfeld_spin": 0.11}], "zero_point_energy_eV": 0.038, "harmonic_wavenumbers_cm⁻¹": "609", "atoms_Å": "Ir 0.000 0.000 0.000; F -1.788 -0.336 -0.411"}}, {"species": "IrF⁺", "spin": "quartet", "⟨S²⟩_in_ωB97M-V": 3.75, "spins_relaxed": ["doublet", "quartet", "sextet"], "electronic_energies_of_other_low_spins_over_this_one_eV": {"doublet": {"ωB97M-V": 0.42, "PBE0-D3(BJ)": 0.43, "r²SCAN-D4": 0.41, "B2GP-PLYP-D3(BJ)": 0.46, "note": "This is a mixture of spins (⟨S²⟩ is 1.58 in ωB97M-V), so the pure doublet's gap may differ much."}}, "starts_relaxed": {"by DFT": 9}, "in_ωB97X-D3(BJ)": {"parts": [{"part": "Ir", "count": 1, "Hirshfeld_charge_e": 1.07, "Hirshfeld_spin": 2.72}, {"part": "F", "count": 1, "distances_Å": {"Ir–F": 1.811}, "Hirshfeld_charge_e": -0.07, "Hirshfeld_spin": 0.28}], "zero_point_energy_eV": 0.043, "harmonic_wavenumbers_cm⁻¹": "701", "atoms_Å": "Ir 0.000 0.000 0.000; F -1.728 -0.353 -0.413"}}, {"species": "IrF⁻", "spin": "quartet", "⟨S²⟩_in_ωB97M-V": 3.76, "spins_relaxed": ["doublet", "quartet"], "electronic_energies_of_other_low_spins_over_this_one_eV": {"doublet": {"ωB97M-V": 0.22, "PBE0-D3(BJ)": 0.3, "r²SCAN-D4": 0.37, "B2GP-PLYP-D3(BJ)": 0.33}}, "starts_relaxed": {"by DFT": 8}, "in_ωB97X-D3(BJ)": {"parts": [{"part": "Ir", "count": 1, "Hirshfeld_charge_e": -0.58, "Hirshfeld_spin": 2.82}, {"part": "F", "count": 1, "distances_Å": {"Ir–F": 2.014}, "Hirshfeld_charge_e": -0.42, "Hirshfeld_spin": 0.18}], "zero_point_energy_eV": 0.027, "harmonic_wavenumbers_cm⁻¹": "439", "atoms_Å": "Ir 0.000 0.000 0.000; F -1.926 -0.394 -0.438"}}], "notes_on_the_results": {"doubts": ["ωB97M-V is 0.41 eV from CCSD(T) for e⁻ + IrF → Ir⁻ + F (and over 0.35 eV for 1 more threshold), so the main value is unsure.", "The spin–orbit shift, which is only rough for a transition metal's ions, is 0.44 eV for the vertical electron affinity (and over 0.1 eV for the vertical ionisation energy, the adiabatic ionisation energy, the anion's vertical detachment energy, the adiabatic electron affinity and 6 thresholds).", "The methods disagree on the spin of Ir⁺: the triplet is lower in ωB97M-V, by up to 0.13 eV. The relaxed Ir⁺ is taken as the quintet in every method.", "In the reference determinant of B2GP-PLYP-D3(BJ), IrF at the anion's structure is a mixture of spins (⟨S²⟩ is 2.19, against 2.00 for a pure triplet), which makes B2GP-PLYP-D3(BJ) less sure."]}, "run_times": ["ωB97X-D3(BJ) relaxations of a neutral species, with its vibrations, and its single points in four functionals and with spin–orbit coupling, and its ions at that structure, its Hartree–Fock orbitals and its dipole in small fields, in PySCF, 3 runs (1 to 2 atoms): 14 to 474 s each on 4 vCPUs (AMD EPYC).", "CCSD(T) in a quadruple-zeta basis, in PySCF, 3 runs (2 atoms): 141 to 215 s each on 8 vCPUs (AMD EPYC, Intel Xeon).", "ωB97X-D3(BJ) relaxations of a cation, with its vibrations, and its single points in four functionals and with spin–orbit coupling, in PySCF, 3 runs (1 to 2 atoms): 10 to 328 s each on 4 vCPUs (AMD EPYC).", "ωB97X-D3(BJ) relaxations of an anion, with its vibrations, and its single points in four functionals and with spin–orbit coupling, in PySCF, 3 runs (1 to 2 atoms): 13 to 314 s each on 4 vCPUs (AMD EPYC, Intel Xeon).", "CCSD(T) in a quadruple-zeta basis, in PySCF, 6 runs (1 atoms): 7 to 87 s each on 4 vCPUs (AMD EPYC)."]}